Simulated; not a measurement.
{"what": "the O 1s XPS line, atom by atom", "series": ["the O 1s line in this stack, by the atom's bonds and depth, with typical atoms of the commonest and the most unlike bondings", "the core lines of amorphous HfO₂ on amorphous InGa₃Zn₂O₈ and of stacks made from the same glass, by the channel's share of In among In and Ga", "the O 1s line of O in each bonding at an interface, from that of the amorphous InGa₃Zn₂O₈ there, by the stack", "the O 1s line of O in each bonding at an interface, from that of the amorphous HfO₂ there, by the stack"], "stack": "amorphous HfO₂ on amorphous InGa₃Zn₂O₈", "model": "The clean cell has 260 atoms and is 11.0 × 11.0 Å in the plane. It repeats 14 Å of amorphous InGa₃Zn₂O₈ and 12 Å of amorphous HfO₂, with no vacuum. The periodic stack has 14 Å of amorphous InGa₃Zn₂O₈ and 12 Å of amorphous HfO₂, with two abrupt interfaces and no hydrogen. Both glasses were melted and quenched together, with walls to keep their cations from mixing, on the learned potential NEP89, and then annealed on the learned potential PET-MAD, while a restraint kept the layers from polarising along the normal. This one was chosen from 8 that r²SCAN relaxed, by their energies, gaps, built-in fields and odd coordinations. It was quenched as InGaZnO₄, and Ga then replaced half of the In, evenly in depth and on the sites with fewer neighbours. r²SCAN aged it by keeping whichever of 601 local disturbances lowered it, and relaxed its atoms and its period at a fixed area. The glass rearranged on that replacement, with atoms moving by up to 2.3 Å, so a site may have other neighbours than in the InGaZnO₄ stack. It is one model of many possible local structures.", "method": "XPS binding energies by ΔSCF in VASP 6.6.1, with plane waves to 420 eV and PAW potentials, in the screened hybrid HSE06, the meta-GGA r²SCAN and the GGA PBEsol, each self-consistent. A binding energy is the total energy with one core electron taken from one atom, less the ground state's, with the atoms held. The valence electrons relax about the hole. The hole is spherical and has no spin, and the other core electrons are frozen, so there are no multiplets, spin–orbit splittings, satellites or widths. The structures were relaxed beforehand in our DFT code's HSE06. The runs have the one k-point (¼, ¼, ¼). The electron leaves the cell, and the hole's periodic images are removed by this study's own solution of Komsa and Pasquarello's model, with the layers' calculated optical permittivities. That leaves a lone hole at its nearest interface, with the thick layer on each side going on for ever, and with any layer of under 8.5 Å between them as it is. No layer has free carriers. The PAW files are Ga_d, Hf_sv_GW, In_d, O and Zn. VASP's warning from BRMIX comes once, as a charged cell's run starts from neutral atoms' densities, and is harmless there. Where mixing didn't settle, a run went on by direct minimisation, and any error from FEXCP is that first try's.", "known_errors": "Against measurements, this study's HSE06 values (r²SCAN's at metals) were off on average by 0.32 eV (28.4%) in 55 shifts of atoms at interfaces or defects (with the right sign in 50 of the 51 of 0.3 eV or more), 0.33 eV (12.1%) in 16 shifts between layers (with the right sign in 16 of the 16 of 0.3 eV or more) and 0.42 eV (42% of a typical shift of 1 eV) in 38 lines counted from another element's or from a metal's Fermi level. Our marks are 25% with nine right signs in ten for each of the first two groups, and 0.5 eV for the third. By those, the first misses. Without GeO₂'s values, whose miss led us to change Ge's PAW file, the first group was 0.29 eV (26.6%) off, and the first misses. 49 more measured values have no calculated one. A measured peak's assignment to a bonding is itself often inferred, and some were measured on another shell, as Ga's and Ge's 3d. Of the shifts in the first two groups, O's 12 were 0.50 eV (32.1%) off. As a test of the frozen core, HSE06's shifts between gas molecules were set against all-electron ΔSCF in PySCF: O 1s was, on average over 15 shifts, 0.02 eV (1%) off. In r²SCAN, a cell of twice the area moved six shifts in three clean stacks by up to 0.04 eV (4% of a shift of 1 eV), and a 4 × 4 mesh of k-points by up to 0.01. A shift between two layers includes this model's interface dipole. Its error can only be judged from the band offsets, which have the functional's own error too.", "conventions": "A shift is positive where the binding energy is higher, and counts from a layer's mean line in the clean stack: O 1s from that of the amorphous InGa₃Zn₂O₈ and O 1s from that of the amorphous HfO₂. A mean line is that of the layer's regular inner atoms, with their mean initial state and the mean screening of up to three of them. A shift's initial-state part is that of the core's Kohn–Sham level in the ground state, and its final-state part is the rest, which comes from how the hole is screened. Where both layers have an element, each atom's shift counts from the layer in which it lies. No shift between the two layers is given, since this model's interface dipole is probably far from a real stack's. Each binding energy is calculated as a difference from the same line in a gas, and put on an absolute scale by the measured O 1s at 539.9 eV in H₂O (as given in Huang, J. Chem. Theory Comput., 20, 7990, 2024). A shift uses no measured value. The valence edge of amorphous InGa₃Zn₂O₈ is its bulk's, at the layer's middle in the clean stack, in each functional's own bands, and a crystal's includes spin–orbit coupling. Its distance from this cell's last filled level is our DFT code's, with r²SCAN's for PBEsol. A measurement from the Fermi level is higher by that level's height over the edge. An IAO charge is an atom's charge in our DFT code's intrinsic atomic orbitals, in HSE06, without the hole. Atoms keep their numbers in the clean stack. A depth counts from the plane that divides two layers, which an interface's own atoms can lie on either side of. Interface 1 is amorphous InGa₃Zn₂O₈ under amorphous HfO₂. Interface 2 is amorphous InGa₃Zn₂O₈ over amorphous HfO₂.", "mean_lines": [{"line": "O 1s", "layer": "amorphous InGa₃Zn₂O₈", "inner_atoms": 45, "of_which_a_hole_counts_in_the_mean": 3, "shift_eV": "the zero", "O 1s binding energy from the valence edge of amorphous InGa₃Zn₂O₈, eV": {"HSE06": 528.02, "r²SCAN": 528.84, "PBEsol": 529.15}, "standard_deviation_of_their_initial_state_shifts_in_PBEsol_eV": 0.37, "slope_of_the_layer's_initial_state_shifts_along_z_in_PBEsol_eV_per_nm": 0.4, "part of the line that is screening by the other layers, in the continuum model, eV": -0.01}, {"line": "O 1s", "layer": "amorphous HfO₂", "inner_atoms": 43, "of_which_a_hole_counts_in_the_mean": 3, "shift_eV": "the zero", "standard_deviation_of_their_initial_state_shifts_in_PBEsol_eV": 0.21, "slope_of_the_layer's_initial_state_shifts_along_z_in_PBEsol_eV_per_nm": 0.06, "part of the line that is screening by the other layers, in the continuum model, eV": 0.01}], "atoms_with_a_hole": [{"atom": "O101", "place": "6.8 Å into the amorphous InGa₃Zn₂O₈ from interface 1", "bonds_angstrom": {"Ga22": 1.86, "Ga3": 1.945, "Zn45": 2.018}, "bond_angles_degrees": [96, 110, 154], "iao_charge": -0.92, "O 1s shift, eV": {"HSE06": -0.21, "r²SCAN": -0.2, "PBEsol": -0.22}, "parts_of_PBEsol's_shift_eV": {"initial_state": -0.17, "final_state": -0.05}}, {"atom": "O66", "place": "6.3 Å into the amorphous InGa₃Zn₂O₈ from interface 1", "bonds_angstrom": {"Ga4": 1.848, "Zn48": 1.855, "In25": 2.083}, "bond_angles_degrees": [115, 117, 126], "iao_charge": -0.96, "O 1s shift, eV": {"HSE06": 0.06, "r²SCAN": 0.06, "PBEsol": 0.05}, "parts_of_PBEsol's_shift_eV": {"initial_state": 0.03, "final_state": 0.02}}, {"atom": "O115", "place": "6.1 Å into the amorphous InGa₃Zn₂O₈ from interface 1", "bonds_angstrom": {"Ga4": 1.893, "Ga30": 1.967, "In34": 2.192, "Ga14": 2.215}, "iao_charge": -0.78, "O 1s shift, eV": {"HSE06": 0.43, "r²SCAN": 0.42, "PBEsol": 0.39}, "parts_of_PBEsol's_shift_eV": {"initial_state": 0.42, "final_state": -0.03}}, {"atom": "O79", "place": "3.6 Å into the amorphous InGa₃Zn₂O₈ from interface 1", "bonds_angstrom": {"Ga30": 1.863, "Ga33": 1.873, "Zn58": 2.001}, "bond_angles_degrees": [112, 119, 121], "iao_charge": -0.9, "O 1s shift, eV": {"HSE06": 0.29, "r²SCAN": 0.27, "PBEsol": 0.24}, "parts_of_PBEsol's_shift_eV": {"initial_state": 0.22, "final_state": 0.02}}, {"atom": "O209", "place": "3.6 Å into the amorphous InGa₃Zn₂O₈ from interface 1", "bonds_angstrom": {"Ga33": 1.837, "Zn59": 2.002, "Zn51": 2.049, "In34": 2.158}, "iao_charge": -1.03, "O 1s shift, eV": {"HSE06": -0.37, "r²SCAN": -0.36, "PBEsol": -0.32}, "parts_of_PBEsol's_shift_eV": {"initial_state": -0.33, "final_state": 0.01}}, {"atom": "O78", "place": "2.0 Å into the amorphous InGa₃Zn₂O₈ from interface 1", "bonds_angstrom": {"Ga11": 1.788, "Ga2": 1.887, "In28": 2.091}, "bond_angles_degrees": [106, 115, 138], "iao_charge": -0.8, "O 1s shift, eV": {"HSE06": -0.06, "r²SCAN": -0.05, "PBEsol": -0.04}, "parts_of_PBEsol's_shift_eV": {"initial_state": -0.2, "final_state": 0.16}}, {"atom": "O76", "place": "1.3 Å into the amorphous InGa₃Zn₂O₈ from interface 1", "bonds_angstrom": {"Ga19": 1.82, "Zn55": 1.844, "Zn41": 1.935}, "bond_angles_degrees": [113, 118, 128], "iao_charge": -1.15, "O 1s shift, eV": {"HSE06": -1.07, "r²SCAN": -0.98, "PBEsol": -0.88}, "parts_of_PBEsol's_shift_eV": {"initial_state": -1.02, "final_state": 0.14}}, {"atom": "O91", "place": "0.3 Å into the amorphous InGa₃Zn₂O₈ from interface 1", "bonds_angstrom": {"Hf147": 1.957, "Hf144": 2.139, "Ga2": 2.298, "In23": 2.444}, "iao_charge": -0.76, "O 1s shift, eV": {"HSE06": -0.98, "r²SCAN": -0.95, "PBEsol": -0.9}, "parts_of_PBEsol's_shift_eV": {"initial_state": -0.9, "final_state": 0.0}}, {"atom": "O130", "place": "0.7 Å into the amorphous HfO₂ from interface 1", "bonds_angstrom": {"Ga11": 1.902, "Hf174": 2.006, "Hf143": 2.049}, "bond_angles_degrees": [96, 111, 147], "iao_charge": -0.75, "O 1s shift, eV": {"HSE06": 0.96, "r²SCAN": 0.93, "PBEsol": 0.85}, "parts_of_PBEsol's_shift_eV": {"initial_state": 0.65, "final_state": 0.2}}, {"atom": "O137", "place": "1.7 Å into the amorphous HfO₂ from interface 1", "bonds_angstrom": {"Hf170": 2.097, "Hf161": 2.109, "Hf178": 2.116}, "bond_angles_degrees": [101, 106, 151], "iao_charge": -0.78, "O 1s shift, eV": {"HSE06": 0.39, "r²SCAN": 0.37, "PBEsol": 0.33}, "parts_of_PBEsol's_shift_eV": {"initial_state": 0.35, "final_state": -0.02}}, {"atom": "O246", "place": "6.0 Å into the amorphous HfO₂ from interface 2", "bonds_angstrom": {"Hf160": 2.109, "Hf180": 2.183, "Hf156": 2.324, "Hf167": 2.328}, "iao_charge": -0.8, "O 1s shift, eV": {"HSE06": -0.27, "r²SCAN": -0.27, "PBEsol": -0.23}, "parts_of_PBEsol's_shift_eV": {"initial_state": -0.18, "final_state": -0.05}}, {"atom": "O87", "place": "5.9 Å into the amorphous HfO₂ from interface 2", "bonds_angstrom": {"Hf177": 2.013, "Hf142": 2.071, "Hf180": 2.156}, "bond_angles_degrees": [105, 125, 129], "iao_charge": -0.76, "O 1s shift, eV": {"HSE06": 0.37, "r²SCAN": 0.36, "PBEsol": 0.33}, "parts_of_PBEsol's_shift_eV": {"initial_state": 0.26, "final_state": 0.07}}, {"atom": "O254", "place": "5.5 Å into the amorphous HfO₂ from interface 2", "bonds_angstrom": {"Hf167": 2.051, "Hf176": 2.098, "Hf156": 2.119}, "bond_angles_degrees": [110, 112, 114], "iao_charge": -0.77, "O 1s shift, eV": {"HSE06": -0.11, "r²SCAN": -0.1, "PBEsol": -0.1}, "parts_of_PBEsol's_shift_eV": {"initial_state": -0.08, "final_state": -0.02}}, {"atom": "O186", "place": "at interface 2", "bonds_angstrom": {"Zn44": 1.989, "Hf169": 1.991, "Hf155": 2.141}, "bond_angles_degrees": [106, 120, 134], "iao_charge": -0.92, "O 1s shift, eV": {"HSE06": -0.85, "r²SCAN": -0.82, "PBEsol": -0.77}, "parts_of_PBEsol's_shift_eV": {"initial_state": -0.72, "final_state": -0.05}}, {"atom": "O238", "place": "0.7 Å into the amorphous InGa₃Zn₂O₈ from interface 2", "bonds_angstrom": {"Ga35": 1.886, "Zn46": 1.988, "Hf149": 2.096}, "bond_angles_degrees": [105, 118, 136], "iao_charge": -0.94, "O 1s shift, eV": {"HSE06": -0.52, "r²SCAN": -0.49, "PBEsol": -0.46}, "parts_of_PBEsol's_shift_eV": {"initial_state": -0.38, "final_state": -0.08}}, {"atom": "O98", "place": "0.7 Å into the amorphous InGa₃Zn₂O₈ from interface 2", "bonds_angstrom": {"Zn49": 2.143, "Hf169": 2.169, "In38": 2.248, "Hf148": 2.325}, "iao_charge": -0.99, "O 1s shift, eV": {"HSE06": -0.99, "r²SCAN": -0.99, "PBEsol": -0.93}, "parts_of_PBEsol's_shift_eV": {"initial_state": -0.67, "final_state": -0.26}}, {"atom": "O62", "place": "0.9 Å into the amorphous InGa₃Zn₂O₈ from interface 2", "bonds_angstrom": {"Ga31": 1.899, "Ga35": 2.064, "Hf169": 2.166, "In38": 2.291}, "iao_charge": -0.78, "O 1s shift, eV": {"HSE06": 0.36, "r²SCAN": 0.36, "PBEsol": 0.34}, "parts_of_PBEsol's_shift_eV": {"initial_state": 0.37, "final_state": -0.03}}, {"atom": "O203", "place": "3.1 Å into the amorphous InGa₃Zn₂O₈ from interface 2", "bonds_angstrom": {"Ga10": 1.845, "Ga6": 1.911, "In38": 2.163}, "bond_angles_degrees": [95, 129, 131], "iao_charge": -0.8, "O 1s shift, eV": {"HSE06": -0.81, "r²SCAN": -0.8, "PBEsol": -0.77}, "parts_of_PBEsol's_shift_eV": {"initial_state": -0.84, "final_state": 0.07}}, {"atom": "O122", "place": "6.3 Å into the amorphous InGa₃Zn₂O₈ from interface 2", "bonds_angstrom": {"Ga17": 1.86, "Ga16": 1.941, "Ga40": 2.015, "Zn47": 2.115}, "iao_charge": -0.85, "O 1s shift, eV": {"HSE06": 1.06, "r²SCAN": 1.03, "PBEsol": 0.98}, "parts_of_PBEsol's_shift_eV": {"initial_state": 0.91, "final_state": 0.07}}], "agreement_of_the_functionals_on_those_shifts": {"margin": 0.1, "all methods": {"on_each_atom's_sign": {"agree": 16, "disagree": 0, "too_close_to_tell": 3}, "on_each_pair's_order": {"agree": 151, "disagree": 0, "too_close_to_tell": 20}}, "r²SCAN against HSE06": {"on_each_atom's_sign": {"agree": 16, "disagree": 0, "too_close_to_tell": 3}, "on_each_pair's_order": {"agree": 153, "disagree": 0, "too_close_to_tell": 18}, "mean_difference": 0.00579, "mean_absolute_difference_as_percent_of_the_mean_size": 3.4, "mean_absolute_difference_in_changes_between_atoms_as_percent_of_their_mean_size": 3.8}, "PBEsol against HSE06": {"on_each_atom's_sign": {"agree": 16, "disagree": 0, "too_close_to_tell": 3}, "on_each_pair's_order": {"agree": 151, "disagree": 0, "too_close_to_tell": 20}, "mean_difference": 0.0111, "mean_absolute_difference_as_percent_of_the_mean_size": 10.3, "mean_absolute_difference_in_changes_between_atoms_as_percent_of_their_mean_size": 10.6}}, "PBEsol's initial-state shifts of all the O atoms, with no hole": [{"layer": "amorphous InGa₃Zn₂O₈", "bonded_to": "three Ga", "atoms": 6, "mean_eV": 0.0, "range_eV": [-0.34, 0.3]}, {"layer": "amorphous InGa₃Zn₂O₈", "bonded_to": "three Ga and one Hf", "atoms": 1, "mean_eV": -0.47}, {"layer": "amorphous InGa₃Zn₂O₈", "bonded_to": "three Ga and one In", "atoms": 4, "mean_eV": 0.18, "range_eV": [0.0, 0.42]}, {"layer": "amorphous InGa₃Zn₂O₈", "bonded_to": "three Ga and one Zn", "atoms": 3, "mean_eV": 0.66, "range_eV": [0.41, 0.91]}, {"layer": "amorphous InGa₃Zn₂O₈", "bonded_to": "two Ga and one Hf", "atoms": 2, "mean_eV": -0.24, "range_eV": [-0.29, -0.18]}, {"layer": "amorphous InGa₃Zn₂O₈", "bonded_to": "two Ga, one Hf and one In", "atoms": 2, "mean_eV": 0.15, "range_eV": [-0.07, 0.37]}, {"layer": "amorphous InGa₃Zn₂O₈", "bonded_to": "two Ga and one In", "atoms": 9, "mean_eV": -0.09, "range_eV": [-0.84, 0.69]}, {"layer": "amorphous InGa₃Zn₂O₈", "bonded_to": "two Ga and two In", "atoms": 1, "mean_eV": 0.0}, {"layer": "amorphous InGa₃Zn₂O₈", "bonded_to": "two Ga, one In and one Zn", "atoms": 5, "mean_eV": 0.14, "range_eV": [-0.39, 0.67]}, {"layer": "amorphous InGa₃Zn₂O₈", "bonded_to": "two Ga and one Zn", "atoms": 10, "mean_eV": -0.14, "range_eV": [-0.68, 0.57]}, {"layer": "amorphous InGa₃Zn₂O₈", "bonded_to": "two Ga and two Zn", "atoms": 2, "mean_eV": 0.29, "range_eV": [0.25, 0.33]}, {"layer": "amorphous InGa₃Zn₂O₈", "bonded_to": "one Ga, one Hf and one In", "atoms": 1, "mean_eV": -0.83}, {"layer": "amorphous InGa₃Zn₂O₈", "bonded_to": "one Ga, one Hf, one In and one Zn", "atoms": 1, "mean_eV": -0.49}, {"layer": "amorphous InGa₃Zn₂O₈", "bonded_to": "one Ga, one Hf and one Zn", "atoms": 3, "mean_eV": -0.51, "range_eV": [-0.66, -0.38]}, {"layer": "amorphous InGa₃Zn₂O₈", "bonded_to": "two In and one Ga", "atoms": 1, "mean_eV": -0.25}, {"layer": "amorphous InGa₃Zn₂O₈", "bonded_to": "three In and one Ga", "atoms": 1, "mean_eV": -0.21}, {"layer": "amorphous InGa₃Zn₂O₈", "bonded_to": "two In, one Ga and one Zn", "atoms": 3, "mean_eV": -0.01, "range_eV": [-0.32, 0.17]}, {"layer": "amorphous InGa₃Zn₂O₈", "bonded_to": "one Ga, one In and one Zn", "atoms": 6, "mean_eV": -0.38, "range_eV": [-0.72, 0.03]}, {"layer": "amorphous InGa₃Zn₂O₈", "bonded_to": "two Zn, one Ga and one In", "atoms": 5, "mean_eV": -0.07, "range_eV": [-0.33, 0.23]}, {"layer": "amorphous InGa₃Zn₂O₈", "bonded_to": "two Zn and one Ga", "atoms": 3, "mean_eV": -0.73, "range_eV": [-1.02, -0.32]}, {"layer": "amorphous InGa₃Zn₂O₈", "bonded_to": "three Zn and one Ga", "atoms": 2, "mean_eV": 0.1, "range_eV": [0.01, 0.19]}, {"layer": "amorphous InGa₃Zn₂O₈", "bonded_to": "one Hf, one In and one Zn", "atoms": 1, "mean_eV": -0.6}, {"layer": "amorphous InGa₃Zn₂O₈", "bonded_to": "two Zn, one Hf and one In", "atoms": 2, "mean_eV": -0.59, "range_eV": [-0.77, -0.42]}, {"layer": "amorphous InGa₃Zn₂O₈", "bonded_to": "three In and one Zn", "atoms": 1, "mean_eV": -0.19}, {"layer": "amorphous InGa₃Zn₂O₈", "bonded_to": "two Zn and one In", "atoms": 1, "mean_eV": -0.57}, {"layer": "amorphous InGa₃Zn₂O₈", "bonded_to": "four Zn", "atoms": 1, "mean_eV": -0.29}, {"layer": "amorphous HfO₂", "bonded_to": "two Ga and two Hf", "atoms": 1, "mean_eV": 0.48}, {"layer": "amorphous HfO₂", "bonded_to": "two Hf and one Ga", "atoms": 3, "mean_eV": 0.47, "range_eV": [0.3, 0.65]}, {"layer": "amorphous HfO₂", "bonded_to": "three Hf and one Ga", "atoms": 1, "mean_eV": 0.72}, {"layer": "amorphous HfO₂", "bonded_to": "two Hf, one Ga and one In", "atoms": 2, "mean_eV": 0.22, "range_eV": [-0.1, 0.55]}, {"layer": "amorphous HfO₂", "bonded_to": "two Hf, one Ga and one Zn", "atoms": 1, "mean_eV": 0.69}, {"layer": "amorphous HfO₂", "bonded_to": "three Hf", "atoms": 49, "mean_eV": 0.03, "range_eV": [-0.4, 0.4]}, {"layer": "amorphous HfO₂", "bonded_to": "four Hf", "atoms": 11, "mean_eV": 0.22, "range_eV": [-0.18, 0.7]}, {"layer": "amorphous HfO₂", "bonded_to": "three Hf and one In", "atoms": 1, "mean_eV": 0.65}, {"layer": "amorphous HfO₂", "bonded_to": "three Hf and one Zn", "atoms": 4, "mean_eV": 0.3, "range_eV": [0.21, 0.44]}, {"layer": "amorphous HfO₂", "bonded_to": "two Hf and one In", "atoms": 1, "mean_eV": -0.17}, {"layer": "amorphous HfO₂", "bonded_to": "two Hf, one In and one Zn", "atoms": 2, "mean_eV": 0.16, "range_eV": [0.13, 0.19]}, {"layer": "amorphous HfO₂", "bonded_to": "two Hf and one Zn", "atoms": 7, "mean_eV": 0.16, "range_eV": [-0.04, 0.49]}], "median minutes for one hole on 32 CPUs, with each functional starting from the last one's orbitals": {"PBEsol": 10.3, "r²SCAN": 9.1, "HSE06": 93.9}, "run_times": ["single points of the ground state in VASP, in PBEsol, then r²SCAN, then HSE06 (260 atoms): 9,254 s on 32 vCPUs (AMD EPYC).", "single points with a core hole in VASP, in PBEsol, then r²SCAN, then HSE06, 19 runs (260 atoms): 4,709 to 9,863 s each on 32 vCPUs (AMD EPYC, Intel Xeon)."]}